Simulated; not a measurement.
{"formula": "Li2Mg2(SO4)3", "space_group": "Pbcn", "property": "point defect", "of": {"defect": "Cu on Mg's site"}, "method": {"name": "r²SCAN supercell at one k-point, searched from several starting structures in PBEsol, relaxed in VASP, given its energies by single points in our DFT code, corrected for its size, and set against HSE06's band edges", "program": "VASP 6.6.1 for the supercells' structures, with our DFT code for their energies, our DFT code for the band edges and the permittivity, and pydefect 0.10.1 for the correction", "known_error": "Twenty-nine levels of Ti to Cu, nearly all in tetrahedral semiconductors, were 0.2 eV from measured ones on average, but both in gaps of over 3.5 eV were 0.8 too high, and localised holes were up to 0.8 eV too deep; formation energies were 0.5 eV off for Schottky and Frenkel pairs, nearly all in halides, and a like calculation of neutral oxygen vacancies was 0.8 eV off. All those tests but the oxygen vacancies' had VASP's energies for the supercells, and not our DFT code's. The cells weren't relaxed again in our DFT code, which would usually change the energies only slightly. A capture's relaxation and emission peak are more sensitive to that."}, "notes": ["Charges from +1 to −3 were calculated, in a supercell of 76 atoms whose images lie 8.6 Å apart. There, at one mean-value k-point, away from Γ, VASP relaxed 20 defect structures with PBEsol, and then, with r²SCAN, the best at each charge that the defect held. A relaxation stops, often at its first step in the second functional, once it is predicted to gain under 4 meV more in the first or 8 meV in the second, and that gain is counted. One that runs out of steps may have up to 50 meV left. The size correction (after Kumagai and Oba) uses a static permittivity of 5.2 to 5.5 by axis.", "Where Cu has a partly filled d or f shell, its levels are less sure, since r²SCAN misplaces such a shell.", "The remaining notes are on the crystal's structure and ground state.", "The gap in r²SCAN is typically 20 to 30% too narrow, by our tests."], "structure": {"cell": {"a": 12.143, "b": 8.56, "c": 8.707}, "sites": [["Li", "8d", 0.1808, 0.2146, 0.2233], ["Mg", "8d", 0.1106, 0.2542, 0.5417], ["S", "4c", 0, 0.4528, 0.25], ["S", "8d", 0.1484, 0.1049, 0.8953], ["O", "8d", 0.0353, 0.1483, 0.9305], ["O", "8d", 0.0629, 0.4535, 0.6412], ["O", "8d", 0.0786, 0.3491, 0.332], ["O", "8d", 0.16, 0.0672, 0.3925], ["O", "8d", 0.1819, 0.1671, 0.7432], ["O", "8d", 0.2226, 0.1697, 0.015]], "relaxed_in": "r²SCAN", "starting_structure": "a measured one from the Crystallography Open Database"}, "values": {"host_band_gap_eV": 7.77, "stable_charges": [1, 0, -1, -2, -3], "transition_levels": [{"charges": "+1/0", "above_valence_band_eV": 0.99, "below_conduction_band_eV": 6.78}, {"charges": "0/-1", "above_valence_band_eV": 3.9, "below_conduction_band_eV": 3.87}, {"charges": "-1/-2", "above_valence_band_eV": null, "below_conduction_band_eV": null}, {"charges": "-2/-3", "above_valence_band_eV": 6.51, "below_conduction_band_eV": 1.26, "kind": "hole localised at the defect"}], "formation_energy_with_fermi_level_at_valence_band_top_eV": {"+1": -0.48, "0": 0.51, "-1": 4.41, "-2": null, "-3": null}, "formation_energy_with_fermi_level_in_mid_gap_eV": 0.51, "growth_for_these_energies": {"favours_the_defect": "most", "chemical_potentials_from_elements_at_0_K_eV": {"Cu": -0.54, "Mg": -5.91}, "in_equilibrium_with": ["solid Li₂SO₄ from the Materials Project", "solid CuMg(SO₄)₂ from OQMD"]}, "unpaired_electrons": {"+1": 2, "0": 1, "-1": 0, "-2": 1, "-3": 0}, "capture_of_a_carrier": {"charge_before": -1, "captures": "hole", "zero_phonon_line_eV": 3.9, "relaxation_energy_eV": null, "mean_phonon_energy_meV": null, "huang_rhys_factor": null, "classical_barrier_to_nonradiative_capture_eV": null, "emission_peak_if_radiative_eV": null, "emission_width_at_300_K_eV": null}}, "ground_state": {"method": "r²SCAN", "program": "our DFT code", "energy_above_hull_meV_per_atom": 0, "magnetic_order": "none"}, "notes_on_the_results": {"notes": ["Aligned by the mean electrostatic potential, HSE06's valence-band top lies 0.87 eV below r²SCAN's, and its conduction-band bottom 0.40 eV above r²SCAN's, whose gap is 6.50 eV with the supercell's settings. Unless it is said below, a deep level stays put while those edges move, so its depth changes by that edge's shift.", "The formation energies and levels are from single points in our DFT code with r²SCAN, at the same k-point, on the structures that VASP relaxed: the perfect cell's and the defect's at charges of +1, 0, −1, −2 and −3, and also as the trapped hole distorts it. The elements' energies are our DFT code's too, as the chemical potentials are. The structures, the spins, the orbitals that decide which states count and the relaxation that follows a capture are VASP's. So are r²SCAN's own gap and band edges above, and the energy by which the perfect crystal traps a carrier, which therefore compares only roughly with the energies here.", "The level (−1/−2) isn't settled, since if the localised hole comes out too deep, it comes out too near the valence band. At the level (−2/−3) the hole is localised on a single Cu (one with 3 O neighbours). Its energy is taken from the orbital that it empties, in the distorted cell with that orbital filled, since r²SCAN would spread it out, and moves with the valence-band top from r²SCAN to HSE06.", "At a charge of −1, it has 3 O at 1.91 to 2.11 Å, where Mg had 6 O at 2.00 to 2.15 Å (of which 3 O are now 2.52 to 3.15 Å away), and lies 0.7 Å off the site. At a charge of 0, with one unpaired electron and 75% of the atoms' spin on one Cu, it has 5 O at 1.97 to 2.12 Å, where Mg had 6 O at 2.00 to 2.15 Å (of which 1 O is now 2.44 Å away). At a charge of +1, with two unpaired electrons and 48% of the atoms' spin on one Cu, it has 6 O at 1.96 to 2.15 Å, where Mg had 6 O at 2.00 to 2.15 Å. At a charge of −3, it has 3 O at 1.92 to 2.22 Å, where Mg had 6 O at 2.00 to 2.15 Å (of which 3 O are now 2.90 to 3.50 Å away), and lies 1.0 Å off the site, and one O atom has moved 1.3 Å off its site. At a charge of −2 the defect has the localised hole. 60% of its orbital is on one Cu, with 21% in all on two O and 11% on one S nearby. The Cu's 3 bonds to O, of 1.92 to 2.22 Å, change by between −0.15 and +0.04 Å. Another bond of 2.14 Å, between one O and one S, shortens by 0.37 Å.", "At a charge of −1 the defect can capture a hole from the valence-band top, which frees 3.90 eV. The energy that the atoms then give to phonons is uncertain, since before they move the captured carrier may lie partly in a band, so it isn't given, and nor is what follows from it. Any error in HSE06's gap passes into these energies. Transitions within Cu's own d or f shells weren't calculated. The hole is taken from its band's edge, though by this method it first traps itself in this crystal, by 1.05 eV, which would lower the zero-phonon line by as much.", "By this method a hole also traps itself in the perfect crystal, by 1.05 eV, so no more than the rest of its depth binds it to the defect.", "O₂ is taken as no richer than at 1000 K and 1 bar, and all else is at 0 K. With the Fermi level less than 0.48 eV above the valence-band top, or near enough to the conduction-band bottom, its energy is below zero, so it would form until it had pushed the Fermi level back.", "The size correction reaches 2.2 eV, so the energy at a charge of −3 is less sure. By this method, the last hole at a charge of +1 is bound hardly more deeply, if at all, than one that traps itself in the perfect crystal, which gains 1.05 eV with its self-interaction avoided. So it may belong or pass to the host, and that charge may not be stable. By this method, the last electron at a charge of −3 is bound hardly more deeply, if at all, than one that traps itself in the perfect crystal, which gains 1.67 eV with its self-interaction avoided. So it may belong or pass to the host, and that charge may not be stable. The charge −2 is stable by only 0.11 eV, which is within this method's error, so it may not be stable at all. Each charge's spin was chosen at a k-point that splits degenerate levels, and in PBEsol unless another came close there, so a higher one may be the true one. Only the nearest neighbours are listed, so longer bonds may be left out. HSE06 often makes so wide a gap too narrow, by a few tenths of an eV or, in the widest, by over 2 eV, so levels may lie further from one edge or both than is given, and one just inside the true gap may be missed. The edges' error also passes into the formation energies of charged states, and of those with a shallow or localised carrier.", "At one or more charges, the potentials at the distant atoms, on which the correction for the supercell's size is aligned, disagree among themselves. So that correction is unusually uncertain there, and the values that it's likeliest to spoil aren't given."]}, "run_times": {"this_property": ["Our DFT code, r²SCAN single point (76 atoms, 18 k-points): 9 s on 16 vCPUs (AMD EPYC).", "Our DFT code, HSE06 single point (76 atoms, 8 k-points): 5.8 min on 32 vCPUs (Intel Xeon).", "Our DFT code, r²SCAN single point with band energies (76 atoms, 24 k-points, bands at 4 k-points): 12 s on 16 vCPUs (AMD EPYC).", "Our DFT code, r²SCAN DFPT Γ-point phonons, permittivity and Born charges with their ground state (76 atoms, 18 k-points, further k-points of its own for the field's response): 9.7 min on 16 vCPUs (Intel Xeon).", "pydefect, finite-size charge corrections, 29 runs: 2 to 5 s each on 4 vCPUs, summing to 72 s.", "Our DFT code, r²SCAN single point, 7 runs (76 atoms, 1 k-point): from 14 s to 2.2 min (spin-polarised) on 4 vCPUs (Intel Xeon), summing to 6.8 min.", "Our DFT code, r²SCAN single point with band energies (76 atoms, 24 k-points, bands at 11 k-points): 5.5 min on 4 vCPUs (Intel Xeon).", "Its runs, timed or not, include those on the perfect crystal, and any on an element, but not those behind its hull of competing phases."]}}